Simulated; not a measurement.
{"material": "amorphous In₇₉Ga₁₄W₇ oxide", "family": "amorphous oxide semiconductors", "design": {"base": "In", "second": "W", "second_percent": 7, "third": "Ga", "third_percent": 14, "fourth": null, "fourth_percent": 0}, "nominal_atomic_percent": {"Ga": 5.37, "In": 30.33, "O": 61.61, "W": 2.69}, "method": "One cell of this glass, which learned potentials quenched from the melt and DFT then relaxed. One cell's values scatter about the glass's. Springs kept the hot anions from pairing. So fast a quench leaves more disorder than a real glass has, and the composition may really crystallise or unmix. VASP then calculated the cells in r²SCAN+rVV10 at one k-point, without spin. A cell counts as relaxed if no force is over 0.15 eV/Å. A learned potential proposes how the ions follow a strain or a field, and directions in which it slides are pinned. That can leave one cell's modulus a fifth too high. The moduli are Voigt's averages, an upper bound. Neighbours are counted within 1.32 times the cation's usual distance to its three nearest anions, and their means are over the cations. The mean bond length averages each kind of bond's median. The formation energy is from the elements' crystals and molecules, whose runs had their own cutoff and k-meshes, with no correction. The electrons' responses are plain r²SCAN's. The spectrum is of independent electrons on a finer mesh, with the empty bands raised by HSE06's shift. Tauc's line is fitted where α is 30,000 to 200,000 per cm, and no gap is given where it ends well below the cells' lowest transitions. The index is at 633 nm, from ε∞ in a finite field, with that spectrum's dispersion.", "check_against_measurements": {"summary": "Against measurements on dense films and bulk glasses of oxides and oxynitrides, this method's mean error, and its root-mean-square error in a change, were: density 1% low and 5% (45 cases); Young's modulus 18% low and 21% (29 cases); index 1% high and 3% (34 cases); dielectric constant κ 3% low and 37% (76 cases); Tauc gap 13% low and 23% (31 cases, and 1 with no value). Over amorphous materials of all sorts, they were 1% high and 2% for 50 bond lengths, and 1% high and 13% for 53 coordination numbers. No formation energy or thermal conductivity was compared.", "properties": {"density": {"bar": "met", "least_change_taken_as_resolved": "12%"}, "Young's modulus": {"bar": "missed, with an error in a change of 21% (23% among films), against a bar of 11% and 64% for predicting no change", "least_change_taken_as_resolved": "26%"}, "refractive index": {"bar": "missed, with an error in a change of 4.1% among films, against a bar of 3.5% and 19% for predicting no change", "least_change_taken_as_resolved": "7%"}, "dielectric constant κ": {"bar": "missed, with an error in a change of 37% (45% among films), against a bar of 15% and 90% for predicting no change", "least_change_taken_as_resolved": "57%"}, "mean bond length": {"bar": "missed, with an error in a change of 2.7% among films, against a bar of 2% and 22% for predicting no change", "least_change_taken_as_resolved": "4%"}, "mean coordination number": {"bar": "missed, with an error in a change of 13% (15% among films), against a bar of 10% and 69% for predicting no change", "least_change_taken_as_resolved": "17%"}}}, "atoms_in_the_cell": {"Ga": 6, "In": 30, "O": 60, "W": 2}, "density_g_per_cm3": 6.491, "youngs_modulus_gpa": 109.482, "mean_coordination": 5.395, "mean_bond_length_angstrom": 2.104, "formation_energy_ev_per_atom": -1.86, "bulk_modulus_gpa": 101.371, "shear_modulus_gpa": 41.47, "failures": [], "structure_from_the_learned_potential": {"cubic_cell_side_angstrom": 11.016, "positions_angstrom": {"Ga": [[10.478, 10.979, 9.127], [2.324, 0.911, 7.787], [0.965, 10.567, 1.103], [4.002, 9.419, 0.39], [8.319, 6.121, 2.794], [3.301, 4.757, 10.12]], "In": [[0.542, 8.618, 6.479], [0.655, 8.084, 10.426], [4.767, 2.69, 7.825], [0.763, 6.026, 4.289], [3.775, 9.857, 5.722], [8.6, 6.035, 6.102], [3.416, 4.39, 2.444], [10.342, 8.868, 3.144], [2.633, 8.22, 2.889], [0.801, 5.62, 7.79], [5.702, 10.72, 8.911], [6.243, 8.109, 6.875], [9.584, 2.73, 5.309], [2.196, 3.135, 5.201], [8.241, 3.054, 1.996], [8.658, 10.102, 6.442], [6.256, 5.545, 8.902], [3.901, 0.745, 3.024], [3.797, 6.406, 5.603], [0.942, 0.208, 4.62], [3.217, 7.821, 8.403], [0.468, 2.589, 2.291], [9.265, 5.057, 10.573], [3.107, 1.6, 10.999], [8.24, 2.606, 8.157], [6.49, 1.275, 5.455], [6.664, 8.852, 3.899], [8.145, 8.106, 9.603], [0.192, 2.678, 10.045], [5.607, 6.545, 1.225]], "O": [[7.963, 4.995, 4.254], [4.138, 3.773, 4.401], [10.105, 3.448, 0.738], [10.953, 10.041, 10.638], [1.976, 5.121, 5.989], [9.475, 1.492, 9.387], [4.352, 8.198, 1.688], [1.339, 4.268, 3.212], [2.038, 1.722, 3.578], [8.479, 1.284, 6.33], [8.299, 9.878, 2.599], [1.042, 8.556, 1.47], [2.839, 8.753, 10.173], [4.608, 9.467, 7.666], [4.825, 4.096, 9.291], [7.6, 1.266, 1.096], [5.874, 5.736, 5.448], [7.299, 9.464, 8.205], [9.742, 7.093, 10.491], [0.447, 2.023, 5.706], [7.71, 6.722, 7.918], [9.704, 2.47, 3.312], [5.571, 10.357, 10.975], [1.919, 10.629, 6.535], [6.007, 3.248, 6.135], [10.661, 6.501, 6.158], [2.203, 3.355, 10.404], [7.942, 7.969, 5.499], [2.943, 10.779, 1.108], [10.702, 4.467, 9.083], [7.06, 7.416, 2.466], [10.347, 9.857, 5.164], [5.781, 10.508, 2.534], [0.876, 7.727, 8.383], [4.848, 6.66, 7.634], [6.863, 10.283, 5.421], [6.896, 2.66, 3.756], [9.977, 6.784, 3.111], [6.432, 7.01, 10.391], [3.023, 6.284, 3.614], [0.071, 10.784, 2.704], [4.512, 0.771, 5.069], [3.82, 0.948, 9.073], [8.963, 4.043, 6.726], [2.628, 7.989, 6.382], [4.008, 2.413, 1.699], [0.998, 1.422, 0.674], [7.717, 4.137, 9.485], [0.991, 1.02, 8.959], [3.857, 5.452, 0.707], [10.075, 9.7, 7.898], [4.996, 8.243, 5.042], [2.796, 10.082, 3.838], [8.052, 9.726, 10.967], [6.411, 1.448, 8.065], [2.474, 5.915, 9.046], [5.623, 4.953, 2.763], [2.905, 2.488, 7.051], [0.995, 8.082, 4.263], [7.971, 5.013, 1.336]], "W": [[5.998, 4.25, 4.426], [7.208, 10.571, 1.29]]}}, "structure_relaxed_by_dft": {"cubic_cell_side_angstrom": 10.991, "positions_angstrom": {"Ga": [[10.438, 10.938, 9.118], [2.314, 0.902, 7.774], [0.971, 10.526, 1.098], [4.006, 9.392, 0.395], [8.305, 6.108, 2.772], [3.285, 4.749, 10.103]], "In": [[0.534, 8.598, 6.464], [0.673, 8.032, 10.408], [4.747, 2.684, 7.823], [0.759, 6.017, 4.27], [3.767, 9.835, 5.713], [8.575, 6.023, 6.078], [3.408, 4.378, 2.445], [10.291, 8.856, 3.15], [2.636, 8.207, 2.887], [0.789, 5.603, 7.763], [5.695, 10.692, 8.884], [6.232, 8.081, 6.843], [9.565, 2.733, 5.284], [2.192, 3.13, 5.195], [8.21, 3.053, 1.991], [8.628, 10.086, 6.423], [6.244, 5.533, 8.877], [3.904, 0.752, 3.025], [3.793, 6.377, 5.574], [0.939, 0.206, 4.61], [3.212, 7.798, 8.376], [0.462, 2.568, 2.287], [9.238, 5.044, 10.544], [3.105, 1.593, 10.981], [8.224, 2.598, 8.132], [6.462, 1.277, 5.472], [6.635, 8.849, 3.875], [8.157, 8.099, 9.56], [0.183, 2.663, 10.035], [5.608, 6.518, 1.217]], "O": [[7.971, 4.951, 4.222], [4.127, 3.791, 4.419], [10.076, 3.451, 0.748], [10.935, 9.985, 10.611], [1.975, 5.111, 5.981], [9.434, 1.481, 9.377], [4.369, 8.176, 1.7], [1.315, 4.256, 3.211], [2.044, 1.724, 3.57], [8.465, 1.286, 6.311], [8.279, 9.868, 2.605], [1.057, 8.513, 1.465], [2.842, 8.729, 10.148], [4.592, 9.434, 7.654], [4.819, 4.083, 9.292], [7.57, 1.285, 1.059], [5.922, 5.767, 5.428], [7.282, 9.448, 8.178], [9.732, 7.069, 10.46], [0.446, 2.021, 5.697], [7.706, 6.709, 7.896], [9.669, 2.438, 3.297], [5.571, 10.343, 10.953], [1.903, 10.59, 6.525], [5.997, 3.281, 6.148], [10.631, 6.479, 6.13], [2.185, 3.35, 10.408], [7.941, 7.96, 5.46], [2.948, 10.754, 1.118], [10.681, 4.451, 9.067], [7.045, 7.406, 2.459], [10.308, 9.849, 5.156], [5.769, 10.511, 2.536], [0.863, 7.707, 8.359], [4.836, 6.618, 7.604], [6.812, 10.256, 5.422], [6.87, 2.647, 3.762], [9.967, 6.763, 3.09], [6.424, 7.01, 10.356], [3.011, 6.267, 3.591], [0.073, 10.761, 2.699], [4.475, 0.799, 5.097], [3.821, 0.942, 9.057], [8.954, 4.041, 6.71], [2.621, 7.96, 6.358], [4.018, 2.415, 1.693], [0.996, 1.408, 0.67], [7.693, 4.122, 9.452], [0.98, 1.007, 8.948], [3.843, 5.456, 0.712], [10.034, 9.656, 7.884], [4.975, 8.22, 5.014], [2.802, 10.067, 3.832], [8.053, 9.706, 10.94], [6.396, 1.435, 8.011], [2.453, 5.911, 9.034], [5.605, 4.934, 2.763], [2.881, 2.5, 7.055], [0.983, 8.079, 4.255], [7.92, 5.01, 1.308]], "W": [[6.005, 4.251, 4.434], [7.19, 10.559, 1.274]]}}, "run_times": ["melt and quench on the learned potential PET-MAD-S 1.6 (with VASP's single points, to correct its pressure), 6 runs (97 to 102 atoms): 2,963 to 5,819 s each on 16 vCPUs (AMD EPYC).", "r²SCAN+rVV10 relaxation in VASP, 6 runs (97 to 102 atoms): 887 to 6,092 s each on 16 vCPUs (AMD EPYC, Intel Xeon).", "r²SCAN response to a field in VASP, 4 runs (97 to 102 atoms): 2,918 to 4,401 s each on 16 vCPUs (AMD EPYC, Intel Xeon).", "r²SCAN+rVV10 force constants in VASP, 4 runs (97 to 102 atoms): 2,071 to 2,810 s each on 16 vCPUs (AMD EPYC).", "r²SCAN+rVV10 elastic constants in VASP, 6 runs (97 to 102 atoms): 1,899 to 4,361 s each on 16 vCPUs (AMD EPYC, Intel Xeon).", "HSE06 levels in VASP, 4 runs (97 to 102 atoms): 228 to 377 s each on 16 vCPUs (AMD EPYC, Intel Xeon).", "r²SCAN optical spectrum in VASP, 4 runs (97 to 102 atoms): 1,125 to 2,341 s each on 16 vCPUs (AMD EPYC, Intel Xeon)."]}